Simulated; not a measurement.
{"formula": "C11H13ClN2O", "space_group": "P-1", "property": "Bader charges", "method": {"name": "r²SCAN+rVV10, with Bader's analysis of the density", "program": "our DFT code", "known_error": "In our tests on over 100 crystals, our DFT code's and VASP's mean charges of an element differed by 0.01 e in the median, and by about 0.3 e at most, in perchlorates, where our DFT code's match a calculation with all the electrons."}, "notes": ["Sites are numbered by element in the order of the structure's list, and are given only where an element's atoms differ by 0.05 e or more.", "A Bader charge is not an oxidation state: in a salt it's usually smaller, and in an alloy it also counts how the atoms share the space.", "Our own script averages the atoms' charges, and gives any maximum of the density on a bond between two like atoms of a non-metal or metalloid to those atoms.", "The remaining notes are on the crystal's structure and ground state.", "In a crystal of molecules, the gap in r²SCAN+rVV10 was typically 35 to 45% narrower than by G₀W₀ in our tests."], "structure": {"cell": {"a": 7.035, "b": 8.569, "c": 9.625, "alpha": 104.89, "beta": 105.8, "gamma": 99.97}, "sites": [["C", "2i", 0.0116, 0.1385, 0.2117], ["C", "2i", 0.023, 0.4664, 0.2176], ["C", "2i", 0.0935, 0.6661, 0.9135], ["C", "2i", 0.1002, 0.8303, 0.9171], ["C", "2i", 0.1297, 0.27, 0.3425], ["C", "2i", 0.1372, 0.4364, 0.3476], ["C", "2i", 0.2377, 0.8519, 0.4226], ["C", "2i", 0.2562, 0.5739, 0.4874], ["C", "2i", 0.296, 0.7482, 0.5217], ["C", "2i", 0.4103, 0.8128, 0.6777], ["C", "2i", 0.4503, 0.3073, 0.1155], ["H", "2i", 0.0043, 0.0108, 0.2109], ["H", "2i", 0.0199, 0.5925, 0.2194], ["H", "2i", 0.0733, 0.8416, 0.3876], ["H", "2i", 0.1828, 0.6408, 1.0126], ["H", "2i", 0.1938, 0.9327, 1.0189], ["H", "2i", 0.2141, 0.2418, 0.4414], ["H", "2i", 0.2808, 0.8154, 0.3204], ["H", "2i", 0.3163, 0.9835, 0.4843], ["H", "2i", 0.292, 0.3078, 0.1043], ["H", "2i", 0.336, 0.4305, 0.6423], ["H", "2i", 0.4552, 0.1928, 0.0369], ["H", "2i", 0.4281, 0.0522, 0.7416], ["H", "2i", 0.5245, 0.4147, 0.0916], ["O", "2i", 0.5049, 0.0341, 0.2272], ["N", "2i", 0.3489, 0.5411, 0.6156], ["N", "2i", 0.4373, 0.6858, 0.7318], ["Cl", "2i", 0.3289, 0.2464, 0.7378]], "relaxed_in": "r²SCAN+rVV10", "starting_structure": "a measured one from the Crystallography Open Database"}, "values": {"mean_charges_e": {"C": 0.16, "H": 0.15, "O": -1.24, "N": -0.86, "Cl": -0.75}, "charges_of_unlike_sites_e": {"C1": -0.04, "C2": -0.04, "C3": -0.04, "C4": -0.05, "C5": -0.05, "C6": 0.0, "C7": -0.02, "C8": 0.45, "C9": 0.06, "C10": 1.19, "C11": 0.32, "H1": 0.07, "H2": 0.08, "H3": 0.07, "H4": 0.06, "H5": 0.08, "H6": 0.07, "H7": 0.04, "H8": 0.04, "H9": 0.08, "H10": 0.53, "H11": 0.1, "H12": 0.63, "H13": 0.09}, "mean_basin_volumes_Å3": {"C": 10.1, "H": 5.7, "O": 16.6, "N": 10.8, "Cl": 35.0}}, "ground_state": {"method": "r²SCAN+rVV10", "program": "our DFT code", "energy_above_hull_meV_per_atom": 193, "magnetic_order": "none"}, "notes_on_the_results": {"notes": ["The remaining notes are on the crystal's structure and ground state.", "Its volume ends 6% smaller than in the measured structure from which it began. The calculation leaves out thermal and zero-point expansion."]}, "run_times": {"this_property": ["Our DFT code, r²SCAN+rVV10 single point with Bader charges (56 atoms, 84 k-points): 31 s on 16 vCPUs (AMD EPYC)."]}}